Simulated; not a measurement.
{"series": "C on the Si site of 4H-SiC in a stack of SiO₂ on 4H-SiC(1-100), by its depth at interface 2, 4H-SiC(1-100) under SiO₂", "what_changes": "its depth, and with it the local bonds and strain, and the potential of any built-in field, which in a glass is an accident of this small cell", "about": "These values are gathered from the members' own records, and the series may have further members that aren't given here. A pair of members is compared in the methods that have both. The methods disagree on it if two put it in opposite orders, each by more than any stated margin, and it's otherwise too close to tell if one is within that margin. Signs are counted likewise. A percentage is null where the mean size is within the margin. Agreement between methods doesn't show that they're right.", "quantities": [{"quantity": "the level +2/+1, in eV over the valence edge of 4H-SiC", "methods_and_checks": ["Plane-wave PAW DFT, with waves that fade out about a cutoff of 510 eV and end at 561, the one k-point (¼, ¼, ¼) and 0.01 eV of Gaussian smearing. The meta-GGA r²SCAN and the screened hybrid HSE06 each relaxed all the atoms, at a fixed lattice. Each cell is a periodic stack of 200 to 350 atoms or so, and a charge's images are corrected for in a model of layered dielectrics. Each charge has the lowest form that a search found near that site with the charge kept at the defect. Where a level lies outside the stack's gap, one of its charges is only metastable, and may lie several eV over a form that gives its carrier to the bands. A layer's band edges are calculated apart, in the same functional on a k-mesh, and lined up by the potential at its inner atoms. They are the bulk material's, and lack a thin layer's confinement, though a monolayer's are those of the lone sheet. A crystal's have r²SCAN's shift from spin–orbit coupling, which nothing else has, and a glass's lie in the tails of its bands. Against 10 measured levels of dangling bonds at Si and SiC under SiO₂, HSE06 was 0.58 eV off on average (28% of the gap). That failed our check, as it did no better between like cases than predicting no change. On Si its +1/0 levels were on average 0.31 eV too low (28%), and its 0/−1 levels 0.13 eV too high (12%). On SiC those of a C adatom over a second-layer C, which may not be the measured centre, were 2.01 eV too high (62%). On the hollow site, which was tried afterwards, its +1/0 level was 0.43 eV too low (13%), and its 0/−1 level 0.92 eV too high (28%). Against 46 measured levels of main-group defects in bulk crystals, placed in the middle of such stacks' channels, HSE06 gave a value for 43, and was 0.13 eV off on average (7% of the gap). That missed our marks, but beat predicting no change between like cases. Against 24 measured levels of transition metals placed likewise, HSE06 was 0.18 eV off on average (13% of the gap). That passed our check. Against 9 measured levels in insulators, which are less surely assigned, HSE06 gave a value for 7, and was 0.54 eV off on average (8% of the insulator's calculated gap), mostly too low. That missed our marks, but beat predicting no change between like cases. Against 36 measured valence offsets at insulators, HSE06 was 0.73 eV off on average (36% of their size), mostly too low. That missed our marks, but beat predicting no change between like cases. HSE06's isotropic hyperfine couplings were a median of 22% from 9 measured ones. That missed our marks, but beat predicting no change between like cases."], "members": [{"member": "0.3 Å into the 4H-SiC from interface 2, 4H-SiC(1-100) under SiO₂ (at Si3, which was bonded to three C and one O)", "note": "In HSE06 these two charges are never the lowest together. In HSE06 these atoms have left their sites in the clean stack, by up to 3.4 Å: in charge +2, C16 and O222. The energies and levels of such a charge include that rearrangement.", "HSE06": 0.95, "HISS": 1.23, "TASK": 0.63, "r²SCAN": 0.56}, {"member": "1.3 Å into the 4H-SiC from interface 2, 4H-SiC(1-100) under SiO₂ (at Si14, which was bonded to three C and one O)", "note": "In HSE06 these atoms have left their sites in the clean stack, by up to 1.6 Å: in charge +2, O232. The energies and levels of such a charge include that rearrangement. In charge −1 the atoms ended in different forms in HSE06 and r²SCAN, so part of their difference is one of structure. In HSE06's charge +2 the defect's rebonding has left Si196 short of a bond, about 4 Å away and 0.6 Å into the amorphous SiO₂ from interface 2, 4H-SiC(1-100) under SiO₂. A carrier on such an atom counts as staying at the defect, but the place given and the model of the images don't follow it there. ", "HSE06": -1.03, "HISS": -0.85, "TASK": -2.11, "r²SCAN": -1.65}], "agreement": {"margin": 0.05, "HISS against HSE06": {"on_each_member's_sign": {"agree": 2, "disagree": 0}, "on_each_pair's_order": {"agree": 1, "disagree": 0}, "mean_difference": 0.23, "mean_absolute_difference_as_percent_of_the_mean_size": 23.2, "mean_absolute_difference_in_changes_between_members_as_percent_of_their_mean_size": 5.1}, "TASK against HSE06": {"on_each_member's_sign": {"agree": 2, "disagree": 0}, "on_each_pair's_order": {"agree": 1, "disagree": 0}, "mean_difference": -0.7, "mean_absolute_difference_as_percent_of_the_mean_size": 70.7, "mean_absolute_difference_in_changes_between_members_as_percent_of_their_mean_size": 38.4}, "r²SCAN against HSE06": {"on_each_member's_sign": {"agree": 2, "disagree": 0}, "on_each_pair's_order": {"agree": 1, "disagree": 0}, "mean_difference": -0.505, "mean_absolute_difference_as_percent_of_the_mean_size": 51.0, "mean_absolute_difference_in_changes_between_members_as_percent_of_their_mean_size": 11.6}}}, {"quantity": "the level +1/0, in eV over the valence edge of 4H-SiC", "methods_and_checks": ["Plane-wave PAW DFT, with waves that fade out about a cutoff of 510 eV and end at 561, the one k-point (¼, ¼, ¼) and 0.01 eV of Gaussian smearing. The meta-GGA r²SCAN and the screened hybrid HSE06 each relaxed all the atoms, at a fixed lattice. Each cell is a periodic stack of 200 to 350 atoms or so, and a charge's images are corrected for in a model of layered dielectrics. Each charge has the lowest form that a search found near that site with the charge kept at the defect. Where a level lies outside the stack's gap, one of its charges is only metastable, and may lie several eV over a form that gives its carrier to the bands. A layer's band edges are calculated apart, in the same functional on a k-mesh, and lined up by the potential at its inner atoms. They are the bulk material's, and lack a thin layer's confinement, though a monolayer's are those of the lone sheet. A crystal's have r²SCAN's shift from spin–orbit coupling, which nothing else has, and a glass's lie in the tails of its bands. Against 10 measured levels of dangling bonds at Si and SiC under SiO₂, HSE06 was 0.58 eV off on average (28% of the gap). That failed our check, as it did no better between like cases than predicting no change. On Si its +1/0 levels were on average 0.31 eV too low (28%), and its 0/−1 levels 0.13 eV too high (12%). On SiC those of a C adatom over a second-layer C, which may not be the measured centre, were 2.01 eV too high (62%). On the hollow site, which was tried afterwards, its +1/0 level was 0.43 eV too low (13%), and its 0/−1 level 0.92 eV too high (28%). Against 46 measured levels of main-group defects in bulk crystals, placed in the middle of such stacks' channels, HSE06 gave a value for 43, and was 0.13 eV off on average (7% of the gap). That missed our marks, but beat predicting no change between like cases. Against 24 measured levels of transition metals placed likewise, HSE06 was 0.18 eV off on average (13% of the gap). That passed our check. Against 9 measured levels in insulators, which are less surely assigned, HSE06 gave a value for 7, and was 0.54 eV off on average (8% of the insulator's calculated gap), mostly too low. That missed our marks, but beat predicting no change between like cases. Against 36 measured valence offsets at insulators, HSE06 was 0.73 eV off on average (36% of their size), mostly too low. That missed our marks, but beat predicting no change between like cases. HSE06's isotropic hyperfine couplings were a median of 22% from 9 measured ones. That missed our marks, but beat predicting no change between like cases."], "members": [{"member": "0.3 Å into the 4H-SiC from interface 2, 4H-SiC(1-100) under SiO₂ (at Si3, which was bonded to three C and one O)", "note": "In HSE06 these two charges are never the lowest together. In HSE06 these atoms have left their sites in the clean stack, by up to 3.4 Å: in charge +2, C16 and O222. The energies and levels of such a charge include that rearrangement.", "HSE06": 0.19, "HISS": 0.57, "TASK": 0.0, "r²SCAN": -0.07}, {"member": "1.3 Å into the 4H-SiC from interface 2, 4H-SiC(1-100) under SiO₂ (at Si14, which was bonded to three C and one O)", "note": "In HSE06 these atoms have left their sites in the clean stack, by up to 1.6 Å: in charge +2, O232. The energies and levels of such a charge include that rearrangement. In charge −1 the atoms ended in different forms in HSE06 and r²SCAN, so part of their difference is one of structure. In HSE06's charge +2 the defect's rebonding has left Si196 short of a bond, about 4 Å away and 0.6 Å into the amorphous SiO₂ from interface 2, 4H-SiC(1-100) under SiO₂. A carrier on such an atom counts as staying at the defect, but the place given and the model of the images don't follow it there. ", "HSE06": -0.29, "HISS": 0.07, "TASK": -0.5, "r²SCAN": -0.49}], "agreement": {"margin": 0.05, "HISS against HSE06": {"on_each_member's_sign": {"agree": 1, "disagree": 1}, "on_each_pair's_order": {"agree": 1, "disagree": 0}, "mean_difference": 0.37, "mean_absolute_difference_as_percent_of_the_mean_size": 154.2, "mean_absolute_difference_in_changes_between_members_as_percent_of_their_mean_size": 4.2}, "TASK against HSE06": {"on_each_member's_sign": {"agree": 1, "disagree": 0, "too_close_to_tell": 1}, "on_each_pair's_order": {"agree": 1, "disagree": 0}, "mean_difference": -0.2, "mean_absolute_difference_as_percent_of_the_mean_size": 83.3, "mean_absolute_difference_in_changes_between_members_as_percent_of_their_mean_size": 4.2}, "r²SCAN against HSE06": {"on_each_member's_sign": {"agree": 1, "disagree": 1}, "on_each_pair's_order": {"agree": 1, "disagree": 0}, "mean_difference": -0.23, "mean_absolute_difference_as_percent_of_the_mean_size": 95.8, "mean_absolute_difference_in_changes_between_members_as_percent_of_their_mean_size": 12.5}}}, {"quantity": "the level 0/−1, in eV over the valence edge of 4H-SiC", "methods_and_checks": ["Plane-wave PAW DFT, with waves that fade out about a cutoff of 510 eV and end at 561, the one k-point (¼, ¼, ¼) and 0.01 eV of Gaussian smearing. The meta-GGA r²SCAN and the screened hybrid HSE06 each relaxed all the atoms, at a fixed lattice. Each cell is a periodic stack of 200 to 350 atoms or so, and a charge's images are corrected for in a model of layered dielectrics. Each charge has the lowest form that a search found near that site with the charge kept at the defect. Where a level lies outside the stack's gap, one of its charges is only metastable, and may lie several eV over a form that gives its carrier to the bands. A layer's band edges are calculated apart, in the same functional on a k-mesh, and lined up by the potential at its inner atoms. They are the bulk material's, and lack a thin layer's confinement, though a monolayer's are those of the lone sheet. A crystal's have r²SCAN's shift from spin–orbit coupling, which nothing else has, and a glass's lie in the tails of its bands. Against 10 measured levels of dangling bonds at Si and SiC under SiO₂, HSE06 was 0.58 eV off on average (28% of the gap). That failed our check, as it did no better between like cases than predicting no change. On Si its +1/0 levels were on average 0.31 eV too low (28%), and its 0/−1 levels 0.13 eV too high (12%). On SiC those of a C adatom over a second-layer C, which may not be the measured centre, were 2.01 eV too high (62%). On the hollow site, which was tried afterwards, its +1/0 level was 0.43 eV too low (13%), and its 0/−1 level 0.92 eV too high (28%). Against 46 measured levels of main-group defects in bulk crystals, placed in the middle of such stacks' channels, HSE06 gave a value for 43, and was 0.13 eV off on average (7% of the gap). That missed our marks, but beat predicting no change between like cases. Against 24 measured levels of transition metals placed likewise, HSE06 was 0.18 eV off on average (13% of the gap). That passed our check. Against 9 measured levels in insulators, which are less surely assigned, HSE06 gave a value for 7, and was 0.54 eV off on average (8% of the insulator's calculated gap), mostly too low. That missed our marks, but beat predicting no change between like cases. Against 36 measured valence offsets at insulators, HSE06 was 0.73 eV off on average (36% of their size), mostly too low. That missed our marks, but beat predicting no change between like cases. HSE06's isotropic hyperfine couplings were a median of 22% from 9 measured ones. That missed our marks, but beat predicting no change between like cases."], "members": [{"member": "0.3 Å into the 4H-SiC from interface 2, 4H-SiC(1-100) under SiO₂ (at Si3, which was bonded to three C and one O)", "note": "In HSE06 these two charges are never the lowest together. In HSE06 these atoms have left their sites in the clean stack, by up to 3.4 Å: in charge +2, C16 and O222. The energies and levels of such a charge include that rearrangement.", "HSE06": 3.6, "HISS": 3.92, "TASK": 2.95, "r²SCAN": 2.96}, {"member": "1.3 Å into the 4H-SiC from interface 2, 4H-SiC(1-100) under SiO₂ (at Si14, which was bonded to three C and one O)", "note": "In HSE06 these two charges are never the lowest together. In HSE06 these atoms have left their sites in the clean stack, by up to 1.6 Å: in charge +2, O232. The energies and levels of such a charge include that rearrangement. In charge −1 the atoms ended in different forms in HSE06 and r²SCAN, so part of their difference is one of structure. In HSE06's charge +2 the defect's rebonding has left Si196 short of a bond, about 4 Å away and 0.6 Å into the amorphous SiO₂ from interface 2, 4H-SiC(1-100) under SiO₂. A carrier on such an atom counts as staying at the defect, but the place given and the model of the images don't follow it there. ", "HSE06": 4.04, "HISS": 4.36, "TASK": 3.66, "r²SCAN": 3.37}], "agreement": {"margin": 0.05, "HISS against HSE06": {"on_each_member's_sign": {"agree": 2, "disagree": 0}, "on_each_pair's_order": {"agree": 1, "disagree": 0}, "mean_difference": 0.32, "mean_absolute_difference_as_percent_of_the_mean_size": 8.4, "mean_absolute_difference_in_changes_between_members_as_percent_of_their_mean_size": 0.0}, "TASK against HSE06": {"on_each_member's_sign": {"agree": 2, "disagree": 0}, "on_each_pair's_order": {"agree": 1, "disagree": 0}, "mean_difference": -0.515, "mean_absolute_difference_as_percent_of_the_mean_size": 13.5, "mean_absolute_difference_in_changes_between_members_as_percent_of_their_mean_size": 61.4}, "r²SCAN against HSE06": {"on_each_member's_sign": {"agree": 2, "disagree": 0}, "on_each_pair's_order": {"agree": 1, "disagree": 0}, "mean_difference": -0.655, "mean_absolute_difference_as_percent_of_the_mean_size": 17.1, "mean_absolute_difference_in_changes_between_members_as_percent_of_their_mean_size": 6.8}}}, {"quantity": "the level 0/−2, in eV over the valence edge of 4H-SiC", "methods_and_checks": ["Plane-wave PAW DFT, with waves that fade out about a cutoff of 510 eV and end at 561, the one k-point (¼, ¼, ¼) and 0.01 eV of Gaussian smearing. The meta-GGA r²SCAN and the screened hybrid HSE06 each relaxed all the atoms, at a fixed lattice. Each cell is a periodic stack of 200 to 350 atoms or so, and a charge's images are corrected for in a model of layered dielectrics. Each charge has the lowest form that a search found near that site with the charge kept at the defect. Where a level lies outside the stack's gap, one of its charges is only metastable, and may lie several eV over a form that gives its carrier to the bands. A layer's band edges are calculated apart, in the same functional on a k-mesh, and lined up by the potential at its inner atoms. They are the bulk material's, and lack a thin layer's confinement, though a monolayer's are those of the lone sheet. A crystal's have r²SCAN's shift from spin–orbit coupling, which nothing else has, and a glass's lie in the tails of its bands. Against 10 measured levels of dangling bonds at Si and SiC under SiO₂, HSE06 was 0.58 eV off on average (28% of the gap). That failed our check, as it did no better between like cases than predicting no change. On Si its +1/0 levels were on average 0.31 eV too low (28%), and its 0/−1 levels 0.13 eV too high (12%). On SiC those of a C adatom over a second-layer C, which may not be the measured centre, were 2.01 eV too high (62%). On the hollow site, which was tried afterwards, its +1/0 level was 0.43 eV too low (13%), and its 0/−1 level 0.92 eV too high (28%). Against 46 measured levels of main-group defects in bulk crystals, placed in the middle of such stacks' channels, HSE06 gave a value for 43, and was 0.13 eV off on average (7% of the gap). That missed our marks, but beat predicting no change between like cases. Against 24 measured levels of transition metals placed likewise, HSE06 was 0.18 eV off on average (13% of the gap). That passed our check. Against 9 measured levels in insulators, which are less surely assigned, HSE06 gave a value for 7, and was 0.54 eV off on average (8% of the insulator's calculated gap), mostly too low. That missed our marks, but beat predicting no change between like cases. Against 36 measured valence offsets at insulators, HSE06 was 0.73 eV off on average (36% of their size), mostly too low. That missed our marks, but beat predicting no change between like cases. HSE06's isotropic hyperfine couplings were a median of 22% from 9 measured ones. That missed our marks, but beat predicting no change between like cases."], "members": [{"member": "0.3 Å into the 4H-SiC from interface 2, 4H-SiC(1-100) under SiO₂ (at Si3, which was bonded to three C and one O)", "note": "In HSE06 these atoms have left their sites in the clean stack, by up to 3.4 Å: in charge +2, C16 and O222. The energies and levels of such a charge include that rearrangement.", "HSE06": 3.54, "HISS": 3.96, "TASK": 3.09, "r²SCAN": 3.05}, {"member": "1.3 Å into the 4H-SiC from interface 2, 4H-SiC(1-100) under SiO₂ (at Si14, which was bonded to three C and one O)", "note": "In HSE06 these atoms have left their sites in the clean stack, by up to 1.6 Å: in charge +2, O232. The energies and levels of such a charge include that rearrangement. In charge −1 the atoms ended in different forms in HSE06 and r²SCAN, so part of their difference is one of structure. In HSE06's charge +2 the defect's rebonding has left Si196 short of a bond, about 4 Å away and 0.6 Å into the amorphous SiO₂ from interface 2, 4H-SiC(1-100) under SiO₂. A carrier on such an atom counts as staying at the defect, but the place given and the model of the images don't follow it there. ", "HSE06": 3.75, "HISS": 4.22, "TASK": 3.24, "r²SCAN": 3.23}], "agreement": {"margin": 0.05, "HISS against HSE06": {"on_each_member's_sign": {"agree": 2, "disagree": 0}, "on_each_pair's_order": {"agree": 1, "disagree": 0}, "mean_difference": 0.445, "mean_absolute_difference_as_percent_of_the_mean_size": 12.2, "mean_absolute_difference_in_changes_between_members_as_percent_of_their_mean_size": 23.8}, "TASK against HSE06": {"on_each_member's_sign": {"agree": 2, "disagree": 0}, "on_each_pair's_order": {"agree": 1, "disagree": 0}, "mean_difference": -0.48, "mean_absolute_difference_as_percent_of_the_mean_size": 13.2, "mean_absolute_difference_in_changes_between_members_as_percent_of_their_mean_size": 28.6}, "r²SCAN against HSE06": {"on_each_member's_sign": {"agree": 2, "disagree": 0}, "on_each_pair's_order": {"agree": 1, "disagree": 0}, "mean_difference": -0.505, "mean_absolute_difference_as_percent_of_the_mean_size": 13.9, "mean_absolute_difference_in_changes_between_members_as_percent_of_their_mean_size": 14.3}}}, {"quantity": "the level −1/−2, in eV over the valence edge of 4H-SiC", "methods_and_checks": ["Plane-wave PAW DFT, with waves that fade out about a cutoff of 510 eV and end at 561, the one k-point (¼, ¼, ¼) and 0.01 eV of Gaussian smearing. The meta-GGA r²SCAN and the screened hybrid HSE06 each relaxed all the atoms, at a fixed lattice. Each cell is a periodic stack of 200 to 350 atoms or so, and a charge's images are corrected for in a model of layered dielectrics. Each charge has the lowest form that a search found near that site with the charge kept at the defect. Where a level lies outside the stack's gap, one of its charges is only metastable, and may lie several eV over a form that gives its carrier to the bands. A layer's band edges are calculated apart, in the same functional on a k-mesh, and lined up by the potential at its inner atoms. They are the bulk material's, and lack a thin layer's confinement, though a monolayer's are those of the lone sheet. A crystal's have r²SCAN's shift from spin–orbit coupling, which nothing else has, and a glass's lie in the tails of its bands. Against 10 measured levels of dangling bonds at Si and SiC under SiO₂, HSE06 was 0.58 eV off on average (28% of the gap). That failed our check, as it did no better between like cases than predicting no change. On Si its +1/0 levels were on average 0.31 eV too low (28%), and its 0/−1 levels 0.13 eV too high (12%). On SiC those of a C adatom over a second-layer C, which may not be the measured centre, were 2.01 eV too high (62%). On the hollow site, which was tried afterwards, its +1/0 level was 0.43 eV too low (13%), and its 0/−1 level 0.92 eV too high (28%). Against 46 measured levels of main-group defects in bulk crystals, placed in the middle of such stacks' channels, HSE06 gave a value for 43, and was 0.13 eV off on average (7% of the gap). That missed our marks, but beat predicting no change between like cases. Against 24 measured levels of transition metals placed likewise, HSE06 was 0.18 eV off on average (13% of the gap). That passed our check. Against 9 measured levels in insulators, which are less surely assigned, HSE06 gave a value for 7, and was 0.54 eV off on average (8% of the insulator's calculated gap), mostly too low. That missed our marks, but beat predicting no change between like cases. Against 36 measured valence offsets at insulators, HSE06 was 0.73 eV off on average (36% of their size), mostly too low. That missed our marks, but beat predicting no change between like cases. HSE06's isotropic hyperfine couplings were a median of 22% from 9 measured ones. That missed our marks, but beat predicting no change between like cases."], "members": [{"member": "0.3 Å into the 4H-SiC from interface 2, 4H-SiC(1-100) under SiO₂ (at Si3, which was bonded to three C and one O)", "note": "In HSE06 these two charges are never the lowest together. In HSE06 these atoms have left their sites in the clean stack, by up to 3.4 Å: in charge +2, C16 and O222. The energies and levels of such a charge include that rearrangement.", "HSE06": 3.49, "HISS": 4.01, "TASK": 3.24, "r²SCAN": 3.13}, {"member": "1.3 Å into the 4H-SiC from interface 2, 4H-SiC(1-100) under SiO₂ (at Si14, which was bonded to three C and one O)", "note": "In HSE06 these two charges are never the lowest together. In HSE06 these atoms have left their sites in the clean stack, by up to 1.6 Å: in charge +2, O232. The energies and levels of such a charge include that rearrangement. In charge −1 the atoms ended in different forms in HSE06 and r²SCAN, so part of their difference is one of structure. In HSE06's charge +2 the defect's rebonding has left Si196 short of a bond, about 4 Å away and 0.6 Å into the amorphous SiO₂ from interface 2, 4H-SiC(1-100) under SiO₂. A carrier on such an atom counts as staying at the defect, but the place given and the model of the images don't follow it there. ", "HSE06": 3.45, "HISS": 4.07, "TASK": 2.81, "r²SCAN": 3.08}], "agreement": {"margin": 0.05, "HISS against HSE06": {"on_each_member's_sign": {"agree": 2, "disagree": 0}, "on_each_pair's_order": {"agree": 0, "disagree": 0, "too_close_to_tell": 1}, "mean_difference": 0.57, "mean_absolute_difference_as_percent_of_the_mean_size": 16.4, "mean_absolute_difference_in_changes_between_members_as_percent_of_their_mean_size": null}, "TASK against HSE06": {"on_each_member's_sign": {"agree": 2, "disagree": 0}, "on_each_pair's_order": {"agree": 0, "disagree": 0, "too_close_to_tell": 1}, "mean_difference": -0.445, "mean_absolute_difference_as_percent_of_the_mean_size": 12.8, "mean_absolute_difference_in_changes_between_members_as_percent_of_their_mean_size": null}, "r²SCAN against HSE06": {"on_each_member's_sign": {"agree": 2, "disagree": 0}, "on_each_pair's_order": {"agree": 0, "disagree": 0, "too_close_to_tell": 1}, "mean_difference": -0.365, "mean_absolute_difference_as_percent_of_the_mean_size": 10.5, "mean_absolute_difference_in_changes_between_members_as_percent_of_their_mean_size": null}}}, {"quantity": "the formation energy of charge +2, in eV, with atoms exchanged with their elements and the Fermi level at the valence edge of 4H-SiC", "methods_and_checks": ["Plane-wave PAW DFT, with waves that fade out about a cutoff of 510 eV and end at 561, the one k-point (¼, ¼, ¼) and 0.01 eV of Gaussian smearing. The meta-GGA r²SCAN and the screened hybrid HSE06 each relaxed all the atoms, at a fixed lattice. Each cell is a periodic stack of 200 to 350 atoms or so, and a charge's images are corrected for in a model of layered dielectrics. Each charge has the lowest form that a search found near that site with the charge kept at the defect. Where a level lies outside the stack's gap, one of its charges is only metastable, and may lie several eV over a form that gives its carrier to the bands. A layer's band edges are calculated apart, in the same functional on a k-mesh, and lined up by the potential at its inner atoms. They are the bulk material's, and lack a thin layer's confinement, though a monolayer's are those of the lone sheet. A crystal's have r²SCAN's shift from spin–orbit coupling, which nothing else has, and a glass's lie in the tails of its bands. Against 10 measured levels of dangling bonds at Si and SiC under SiO₂, HSE06 was 0.58 eV off on average (28% of the gap). That failed our check, as it did no better between like cases than predicting no change. On Si its +1/0 levels were on average 0.31 eV too low (28%), and its 0/−1 levels 0.13 eV too high (12%). On SiC those of a C adatom over a second-layer C, which may not be the measured centre, were 2.01 eV too high (62%). On the hollow site, which was tried afterwards, its +1/0 level was 0.43 eV too low (13%), and its 0/−1 level 0.92 eV too high (28%). Against 46 measured levels of main-group defects in bulk crystals, placed in the middle of such stacks' channels, HSE06 gave a value for 43, and was 0.13 eV off on average (7% of the gap). That missed our marks, but beat predicting no change between like cases. Against 24 measured levels of transition metals placed likewise, HSE06 was 0.18 eV off on average (13% of the gap). That passed our check. Against 9 measured levels in insulators, which are less surely assigned, HSE06 gave a value for 7, and was 0.54 eV off on average (8% of the insulator's calculated gap), mostly too low. That missed our marks, but beat predicting no change between like cases. Against 36 measured valence offsets at insulators, HSE06 was 0.73 eV off on average (36% of their size), mostly too low. That missed our marks, but beat predicting no change between like cases. HSE06's isotropic hyperfine couplings were a median of 22% from 9 measured ones. That missed our marks, but beat predicting no change between like cases."], "members": [{"member": "0.3 Å into the 4H-SiC from interface 2, 4H-SiC(1-100) under SiO₂ (at Si3, which was bonded to three C and one O)", "note": "In HSE06 these atoms have left their sites in the clean stack, by up to 3.4 Å: in charge +2, C16 and O222. The energies and levels of such a charge include that rearrangement.", "HSE06": 4.07, "HISS": 3.83, "r²SCAN": 4.8}, {"member": "1.3 Å into the 4H-SiC from interface 2, 4H-SiC(1-100) under SiO₂ (at Si14, which was bonded to three C and one O)", "note": "In HSE06 these atoms have left their sites in the clean stack, by up to 1.6 Å: in charge +2, O232. The energies and levels of such a charge include that rearrangement. In charge −1 the atoms ended in different forms in HSE06 and r²SCAN, so part of their difference is one of structure. In HSE06's charge +2 the defect's rebonding has left Si196 short of a bond, about 4 Å away and 0.6 Å into the amorphous SiO₂ from interface 2, 4H-SiC(1-100) under SiO₂. A carrier on such an atom counts as staying at the defect, but the place given and the model of the images don't follow it there. ", "HSE06": 5.95, "HISS": 5.78, "r²SCAN": 6.87}], "agreement": {"margin": 0.05, "all methods": {"on_each_member's_sign": {"agree": 2, "disagree": 0}, "on_each_pair's_order": {"agree": 1, "disagree": 0}}, "HISS against HSE06": {"on_each_member's_sign": {"agree": 2, "disagree": 0}, "on_each_pair's_order": {"agree": 1, "disagree": 0}, "mean_difference": -0.205, "mean_absolute_difference_as_percent_of_the_mean_size": 4.1, "mean_absolute_difference_in_changes_between_members_as_percent_of_their_mean_size": 3.7}, "r²SCAN against HSE06": {"on_each_member's_sign": {"agree": 2, "disagree": 0}, "on_each_pair's_order": {"agree": 1, "disagree": 0}, "mean_difference": 0.825, "mean_absolute_difference_as_percent_of_the_mean_size": 16.5, "mean_absolute_difference_in_changes_between_members_as_percent_of_their_mean_size": 10.1}}}, {"quantity": "the formation energy of charge +1, in eV, with atoms exchanged with their elements and the Fermi level at the valence edge of 4H-SiC", "methods_and_checks": ["Plane-wave PAW DFT, with waves that fade out about a cutoff of 510 eV and end at 561, the one k-point (¼, ¼, ¼) and 0.01 eV of Gaussian smearing. The meta-GGA r²SCAN and the screened hybrid HSE06 each relaxed all the atoms, at a fixed lattice. Each cell is a periodic stack of 200 to 350 atoms or so, and a charge's images are corrected for in a model of layered dielectrics. Each charge has the lowest form that a search found near that site with the charge kept at the defect. Where a level lies outside the stack's gap, one of its charges is only metastable, and may lie several eV over a form that gives its carrier to the bands. A layer's band edges are calculated apart, in the same functional on a k-mesh, and lined up by the potential at its inner atoms. They are the bulk material's, and lack a thin layer's confinement, though a monolayer's are those of the lone sheet. A crystal's have r²SCAN's shift from spin–orbit coupling, which nothing else has, and a glass's lie in the tails of its bands. Against 10 measured levels of dangling bonds at Si and SiC under SiO₂, HSE06 was 0.58 eV off on average (28% of the gap). That failed our check, as it did no better between like cases than predicting no change. On Si its +1/0 levels were on average 0.31 eV too low (28%), and its 0/−1 levels 0.13 eV too high (12%). On SiC those of a C adatom over a second-layer C, which may not be the measured centre, were 2.01 eV too high (62%). On the hollow site, which was tried afterwards, its +1/0 level was 0.43 eV too low (13%), and its 0/−1 level 0.92 eV too high (28%). Against 46 measured levels of main-group defects in bulk crystals, placed in the middle of such stacks' channels, HSE06 gave a value for 43, and was 0.13 eV off on average (7% of the gap). That missed our marks, but beat predicting no change between like cases. Against 24 measured levels of transition metals placed likewise, HSE06 was 0.18 eV off on average (13% of the gap). That passed our check. Against 9 measured levels in insulators, which are less surely assigned, HSE06 gave a value for 7, and was 0.54 eV off on average (8% of the insulator's calculated gap), mostly too low. That missed our marks, but beat predicting no change between like cases. Against 36 measured valence offsets at insulators, HSE06 was 0.73 eV off on average (36% of their size), mostly too low. That missed our marks, but beat predicting no change between like cases. HSE06's isotropic hyperfine couplings were a median of 22% from 9 measured ones. That missed our marks, but beat predicting no change between like cases."], "members": [{"member": "0.3 Å into the 4H-SiC from interface 2, 4H-SiC(1-100) under SiO₂ (at Si3, which was bonded to three C and one O)", "note": "In HSE06 these atoms have left their sites in the clean stack, by up to 3.4 Å: in charge +2, C16 and O222. The energies and levels of such a charge include that rearrangement.", "HSE06": 5.02, "HISS": 5.05, "r²SCAN": 5.35}, {"member": "1.3 Å into the 4H-SiC from interface 2, 4H-SiC(1-100) under SiO₂ (at Si14, which was bonded to three C and one O)", "note": "In HSE06 these atoms have left their sites in the clean stack, by up to 1.6 Å: in charge +2, O232. The energies and levels of such a charge include that rearrangement. In charge −1 the atoms ended in different forms in HSE06 and r²SCAN, so part of their difference is one of structure. In HSE06's charge +2 the defect's rebonding has left Si196 short of a bond, about 4 Å away and 0.6 Å into the amorphous SiO₂ from interface 2, 4H-SiC(1-100) under SiO₂. A carrier on such an atom counts as staying at the defect, but the place given and the model of the images don't follow it there. ", "HSE06": 4.91, "HISS": 4.93, "r²SCAN": 5.22}], "agreement": {"margin": 0.05, "all methods": {"on_each_member's_sign": {"agree": 2, "disagree": 0}, "on_each_pair's_order": {"agree": 1, "disagree": 0}}, "HISS against HSE06": {"on_each_member's_sign": {"agree": 2, "disagree": 0}, "on_each_pair's_order": {"agree": 1, "disagree": 0}, "mean_difference": 0.025, "mean_absolute_difference_as_percent_of_the_mean_size": 0.5, "mean_absolute_difference_in_changes_between_members_as_percent_of_their_mean_size": 9.1}, "r²SCAN against HSE06": {"on_each_member's_sign": {"agree": 2, "disagree": 0}, "on_each_pair's_order": {"agree": 1, "disagree": 0}, "mean_difference": 0.32, "mean_absolute_difference_as_percent_of_the_mean_size": 6.4, "mean_absolute_difference_in_changes_between_members_as_percent_of_their_mean_size": 18.2}}}, {"quantity": "the formation energy of charge 0, in eV, with atoms exchanged with their elements", "methods_and_checks": ["Plane-wave PAW DFT, with waves that fade out about a cutoff of 510 eV and end at 561, the one k-point (¼, ¼, ¼) and 0.01 eV of Gaussian smearing. The meta-GGA r²SCAN and the screened hybrid HSE06 each relaxed all the atoms, at a fixed lattice. Each cell is a periodic stack of 200 to 350 atoms or so, and a charge's images are corrected for in a model of layered dielectrics. Each charge has the lowest form that a search found near that site with the charge kept at the defect. Where a level lies outside the stack's gap, one of its charges is only metastable, and may lie several eV over a form that gives its carrier to the bands. A layer's band edges are calculated apart, in the same functional on a k-mesh, and lined up by the potential at its inner atoms. They are the bulk material's, and lack a thin layer's confinement, though a monolayer's are those of the lone sheet. A crystal's have r²SCAN's shift from spin–orbit coupling, which nothing else has, and a glass's lie in the tails of its bands. Against 10 measured levels of dangling bonds at Si and SiC under SiO₂, HSE06 was 0.58 eV off on average (28% of the gap). That failed our check, as it did no better between like cases than predicting no change. On Si its +1/0 levels were on average 0.31 eV too low (28%), and its 0/−1 levels 0.13 eV too high (12%). On SiC those of a C adatom over a second-layer C, which may not be the measured centre, were 2.01 eV too high (62%). On the hollow site, which was tried afterwards, its +1/0 level was 0.43 eV too low (13%), and its 0/−1 level 0.92 eV too high (28%). Against 46 measured levels of main-group defects in bulk crystals, placed in the middle of such stacks' channels, HSE06 gave a value for 43, and was 0.13 eV off on average (7% of the gap). That missed our marks, but beat predicting no change between like cases. Against 24 measured levels of transition metals placed likewise, HSE06 was 0.18 eV off on average (13% of the gap). That passed our check. Against 9 measured levels in insulators, which are less surely assigned, HSE06 gave a value for 7, and was 0.54 eV off on average (8% of the insulator's calculated gap), mostly too low. That missed our marks, but beat predicting no change between like cases. Against 36 measured valence offsets at insulators, HSE06 was 0.73 eV off on average (36% of their size), mostly too low. That missed our marks, but beat predicting no change between like cases. HSE06's isotropic hyperfine couplings were a median of 22% from 9 measured ones. That missed our marks, but beat predicting no change between like cases."], "members": [{"member": "0.3 Å into the 4H-SiC from interface 2, 4H-SiC(1-100) under SiO₂ (at Si3, which was bonded to three C and one O)", "note": "In HSE06 these atoms have left their sites in the clean stack, by up to 3.4 Å: in charge +2, C16 and O222. The energies and levels of such a charge include that rearrangement.", "HSE06": 5.2, "HISS": 5.62, "r²SCAN": 5.28}, {"member": "1.3 Å into the 4H-SiC from interface 2, 4H-SiC(1-100) under SiO₂ (at Si14, which was bonded to three C and one O)", "note": "In HSE06 these atoms have left their sites in the clean stack, by up to 1.6 Å: in charge +2, O232. The energies and levels of such a charge include that rearrangement. In charge −1 the atoms ended in different forms in HSE06 and r²SCAN, so part of their difference is one of structure. In HSE06's charge +2 the defect's rebonding has left Si196 short of a bond, about 4 Å away and 0.6 Å into the amorphous SiO₂ from interface 2, 4H-SiC(1-100) under SiO₂. A carrier on such an atom counts as staying at the defect, but the place given and the model of the images don't follow it there. ", "HSE06": 4.63, "HISS": 5.0, "r²SCAN": 4.74}, {"member": "2.1 Å into the 4H-SiC from interface 2, 4H-SiC(1-100) under SiO₂ (at Si29, which was bonded to four C)", "HSE06": 3.44, "HISS": 3.75, "r²SCAN": 3.52}, {"member": "5.6 Å into the 4H-SiC from interface 2, 4H-SiC(1-100) under SiO₂ (at Si65, which was bonded to four C)", "HSE06": 3.86, "HISS": 4.2, "r²SCAN": 3.91}], "agreement": {"margin": 0.05, "all methods": {"on_each_member's_sign": {"agree": 4, "disagree": 0}, "on_each_pair's_order": {"agree": 6, "disagree": 0}}, "HISS against HSE06": {"on_each_member's_sign": {"agree": 4, "disagree": 0}, "on_each_pair's_order": {"agree": 6, "disagree": 0}, "mean_difference": 0.36, "mean_absolute_difference_as_percent_of_the_mean_size": 8.4, "mean_absolute_difference_in_changes_between_members_as_percent_of_their_mean_size": 6.0}, "r²SCAN against HSE06": {"on_each_member's_sign": {"agree": 4, "disagree": 0}, "on_each_pair's_order": {"agree": 6, "disagree": 0}, "mean_difference": 0.08, "mean_absolute_difference_as_percent_of_the_mean_size": 1.9, "mean_absolute_difference_in_changes_between_members_as_percent_of_their_mean_size": 3.0}}}, {"quantity": "the formation energy of charge −1, in eV, with atoms exchanged with their elements and the Fermi level at the valence edge of 4H-SiC", "methods_and_checks": ["Plane-wave PAW DFT, with waves that fade out about a cutoff of 510 eV and end at 561, the one k-point (¼, ¼, ¼) and 0.01 eV of Gaussian smearing. The meta-GGA r²SCAN and the screened hybrid HSE06 each relaxed all the atoms, at a fixed lattice. Each cell is a periodic stack of 200 to 350 atoms or so, and a charge's images are corrected for in a model of layered dielectrics. Each charge has the lowest form that a search found near that site with the charge kept at the defect. Where a level lies outside the stack's gap, one of its charges is only metastable, and may lie several eV over a form that gives its carrier to the bands. A layer's band edges are calculated apart, in the same functional on a k-mesh, and lined up by the potential at its inner atoms. They are the bulk material's, and lack a thin layer's confinement, though a monolayer's are those of the lone sheet. A crystal's have r²SCAN's shift from spin–orbit coupling, which nothing else has, and a glass's lie in the tails of its bands. Against 10 measured levels of dangling bonds at Si and SiC under SiO₂, HSE06 was 0.58 eV off on average (28% of the gap). That failed our check, as it did no better between like cases than predicting no change. On Si its +1/0 levels were on average 0.31 eV too low (28%), and its 0/−1 levels 0.13 eV too high (12%). On SiC those of a C adatom over a second-layer C, which may not be the measured centre, were 2.01 eV too high (62%). On the hollow site, which was tried afterwards, its +1/0 level was 0.43 eV too low (13%), and its 0/−1 level 0.92 eV too high (28%). Against 46 measured levels of main-group defects in bulk crystals, placed in the middle of such stacks' channels, HSE06 gave a value for 43, and was 0.13 eV off on average (7% of the gap). That missed our marks, but beat predicting no change between like cases. Against 24 measured levels of transition metals placed likewise, HSE06 was 0.18 eV off on average (13% of the gap). That passed our check. Against 9 measured levels in insulators, which are less surely assigned, HSE06 gave a value for 7, and was 0.54 eV off on average (8% of the insulator's calculated gap), mostly too low. That missed our marks, but beat predicting no change between like cases. Against 36 measured valence offsets at insulators, HSE06 was 0.73 eV off on average (36% of their size), mostly too low. That missed our marks, but beat predicting no change between like cases. HSE06's isotropic hyperfine couplings were a median of 22% from 9 measured ones. That missed our marks, but beat predicting no change between like cases."], "members": [{"member": "0.3 Å into the 4H-SiC from interface 2, 4H-SiC(1-100) under SiO₂ (at Si3, which was bonded to three C and one O)", "note": "In HSE06 these atoms have left their sites in the clean stack, by up to 3.4 Å: in charge +2, C16 and O222. The energies and levels of such a charge include that rearrangement.", "HSE06": 8.8, "HISS": 9.54, "r²SCAN": 8.24}, {"member": "1.3 Å into the 4H-SiC from interface 2, 4H-SiC(1-100) under SiO₂ (at Si14, which was bonded to three C and one O)", "note": "In HSE06 these atoms have left their sites in the clean stack, by up to 1.6 Å: in charge +2, O232. The energies and levels of such a charge include that rearrangement. In charge −1 the atoms ended in different forms in HSE06 and r²SCAN, so part of their difference is one of structure. In HSE06's charge +2 the defect's rebonding has left Si196 short of a bond, about 4 Å away and 0.6 Å into the amorphous SiO₂ from interface 2, 4H-SiC(1-100) under SiO₂. A carrier on such an atom counts as staying at the defect, but the place given and the model of the images don't follow it there. ", "HSE06": 8.67, "HISS": 9.37, "r²SCAN": 8.1}], "agreement": {"margin": 0.05, "all methods": {"on_each_member's_sign": {"agree": 2, "disagree": 0}, "on_each_pair's_order": {"agree": 1, "disagree": 0}}, "HISS against HSE06": {"on_each_member's_sign": {"agree": 2, "disagree": 0}, "on_each_pair's_order": {"agree": 1, "disagree": 0}, "mean_difference": 0.72, "mean_absolute_difference_as_percent_of_the_mean_size": 8.2, "mean_absolute_difference_in_changes_between_members_as_percent_of_their_mean_size": 30.8}, "r²SCAN against HSE06": {"on_each_member's_sign": {"agree": 2, "disagree": 0}, "on_each_pair's_order": {"agree": 1, "disagree": 0}, "mean_difference": -0.565, "mean_absolute_difference_as_percent_of_the_mean_size": 6.5, "mean_absolute_difference_in_changes_between_members_as_percent_of_their_mean_size": 7.7}}}, {"quantity": "the formation energy of charge −2, in eV, with atoms exchanged with their elements and the Fermi level at the valence edge of 4H-SiC", "methods_and_checks": ["Plane-wave PAW DFT, with waves that fade out about a cutoff of 510 eV and end at 561, the one k-point (¼, ¼, ¼) and 0.01 eV of Gaussian smearing. The meta-GGA r²SCAN and the screened hybrid HSE06 each relaxed all the atoms, at a fixed lattice. Each cell is a periodic stack of 200 to 350 atoms or so, and a charge's images are corrected for in a model of layered dielectrics. Each charge has the lowest form that a search found near that site with the charge kept at the defect. Where a level lies outside the stack's gap, one of its charges is only metastable, and may lie several eV over a form that gives its carrier to the bands. A layer's band edges are calculated apart, in the same functional on a k-mesh, and lined up by the potential at its inner atoms. They are the bulk material's, and lack a thin layer's confinement, though a monolayer's are those of the lone sheet. A crystal's have r²SCAN's shift from spin–orbit coupling, which nothing else has, and a glass's lie in the tails of its bands. Against 10 measured levels of dangling bonds at Si and SiC under SiO₂, HSE06 was 0.58 eV off on average (28% of the gap). That failed our check, as it did no better between like cases than predicting no change. On Si its +1/0 levels were on average 0.31 eV too low (28%), and its 0/−1 levels 0.13 eV too high (12%). On SiC those of a C adatom over a second-layer C, which may not be the measured centre, were 2.01 eV too high (62%). On the hollow site, which was tried afterwards, its +1/0 level was 0.43 eV too low (13%), and its 0/−1 level 0.92 eV too high (28%). Against 46 measured levels of main-group defects in bulk crystals, placed in the middle of such stacks' channels, HSE06 gave a value for 43, and was 0.13 eV off on average (7% of the gap). That missed our marks, but beat predicting no change between like cases. Against 24 measured levels of transition metals placed likewise, HSE06 was 0.18 eV off on average (13% of the gap). That passed our check. Against 9 measured levels in insulators, which are less surely assigned, HSE06 gave a value for 7, and was 0.54 eV off on average (8% of the insulator's calculated gap), mostly too low. That missed our marks, but beat predicting no change between like cases. Against 36 measured valence offsets at insulators, HSE06 was 0.73 eV off on average (36% of their size), mostly too low. That missed our marks, but beat predicting no change between like cases. HSE06's isotropic hyperfine couplings were a median of 22% from 9 measured ones. That missed our marks, but beat predicting no change between like cases."], "members": [{"member": "0.3 Å into the 4H-SiC from interface 2, 4H-SiC(1-100) under SiO₂ (at Si3, which was bonded to three C and one O)", "note": "In HSE06 these atoms have left their sites in the clean stack, by up to 3.4 Å: in charge +2, C16 and O222. The energies and levels of such a charge include that rearrangement.", "HSE06": 12.29, "HISS": 13.55, "r²SCAN": 11.37}, {"member": "1.3 Å into the 4H-SiC from interface 2, 4H-SiC(1-100) under SiO₂ (at Si14, which was bonded to three C and one O)", "note": "In HSE06 these atoms have left their sites in the clean stack, by up to 1.6 Å: in charge +2, O232. The energies and levels of such a charge include that rearrangement. In charge −1 the atoms ended in different forms in HSE06 and r²SCAN, so part of their difference is one of structure. In HSE06's charge +2 the defect's rebonding has left Si196 short of a bond, about 4 Å away and 0.6 Å into the amorphous SiO₂ from interface 2, 4H-SiC(1-100) under SiO₂. A carrier on such an atom counts as staying at the defect, but the place given and the model of the images don't follow it there. ", "HSE06": 12.12, "HISS": 13.43, "r²SCAN": 11.19}], "agreement": {"margin": 0.05, "all methods": {"on_each_member's_sign": {"agree": 2, "disagree": 0}, "on_each_pair's_order": {"agree": 1, "disagree": 0}}, "HISS against HSE06": {"on_each_member's_sign": {"agree": 2, "disagree": 0}, "on_each_pair's_order": {"agree": 1, "disagree": 0}, "mean_difference": 1.29, "mean_absolute_difference_as_percent_of_the_mean_size": 10.5, "mean_absolute_difference_in_changes_between_members_as_percent_of_their_mean_size": 29.4}, "r²SCAN against HSE06": {"on_each_member's_sign": {"agree": 2, "disagree": 0}, "on_each_pair's_order": {"agree": 1, "disagree": 0}, "mean_difference": -0.925, "mean_absolute_difference_as_percent_of_the_mean_size": 7.6, "mean_absolute_difference_in_changes_between_members_as_percent_of_their_mean_size": 5.9}}}]}